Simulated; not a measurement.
{"formula": "Bi2ZnCrO6", "space_group": "P1", "property": "magnetic ordering temperature, exchange couplings and magnons", "method": {"name": "r²SCAN+U (U = 1 eV on Cr) fit to collinear orders' energies, with a classical Monte Carlo", "program": "The DFT code and UppASD 6.0.2", "known_error": "On oxides and fluorides with a U it was mostly too low, and came within a quarter of the measured ordering temperature for 7 of 9 in our first test but only 1 of 11 in a second, where it gave 0.1 to 2 times the measured one, and it was far too high for a ferromagnetic iodide."}, "notes": ["The couplings are from the energies of collinear orders, with the relaxed crystal held. 17 runs were made, in cells of up to 40 atoms. The k-meshes have 36 to 72 points.", "The Curie–Weiss temperature is much rougher than an ordering temperature, and can have the wrong sign where couplings compete.", "A coupling's neighbours are the number of such pairs that an atom of its first site has, on average.", "With the same couplings, quantum spins S would have mean-field and Curie–Weiss temperatures (S + 1)/S times as large as these classical ones.", "With a U the couplings and magnons may still be too strong. Classical spins order too low, which can hide that in the temperature.", "The values leave out spin–orbit coupling.", "The remaining notes are on the crystal's structure and ground state.", "r²SCAN+U can choose the wrong magnetic order, or give one to a crystal that really has none.", "With a U, an order of the d orbitals can distort a crystal far more than it really does."], "caution": "The crystal's structure or ground state is in some doubt; see the notes after the results.", "structure": {"cell": {"a": 5.391, "b": 5.468, "c": 5.691, "alpha": 117.17, "beta": 117.55, "gamma": 90.11}, "sites": [["Bi", "1a", 0, 0, 0], ["Bi", "1a", 0.4728, 0.501, 0.971], ["Zn", "1a", 0.723, 0.1921, 0.4595], ["Cr", "1a", 0.1701, 0.6426, 0.3863], ["O", "1a", 0.3279, 0.8287, 0.7936], ["O", "1a", 0.3781, 0.3447, 0.389], ["O", "1a", 0.4111, 0.8259, 0.3299], ["O", "1a", 0.8534, 0.3712, 0.2764], ["O", "1a", 0.8893, 0.8638, 0.2877], ["O", "1a", 0.9951, 0.3651, 0.8997]], "relaxed_in": "r²SCAN+U (U = 1 eV on Cr)", "starting_structure": "a calculated one from the Alexandria database"}, "values": {"curie_temperature_K": 16, "mean_field_temperature_K": 22, "curie_weiss_temperature_K": 22, "model_keeps_the_order": true, "magnon_bandwidth_meV": 12, "spin_wave_stiffness_meV_Å2": 22, "exchange_stiffness_pJ_per_m": 0.14, "mean_spins_with_what_they_induce_μB": {"Cr": 2.0}, "chief_couplings": [{"pair": "Cr–Cr", "distance_Å": 5.39, "neighbours": 2, "J_meV": 0.82}, {"pair": "Cr–Cr", "distance_Å": 5.47, "neighbours": 2, "J_meV": 0.22}, {"pair": "Cr–Cr", "distance_Å": 5.69, "neighbours": 2, "J_meV": -0.34}, {"pair": "Cr–Cr", "distance_Å": 5.75, "neighbours": 2, "J_meV": 0.84}, {"pair": "Cr–Cr", "distance_Å": 5.82, "neighbours": 2, "J_meV": 1.17}, {"pair": "Cr–Cr", "distance_Å": 5.87, "neighbours": 2, "J_meV": 0.17}, {"pair": "Cr–Cr", "distance_Å": 7.67, "neighbours": 2, "J_meV": -0.03}]}, "ground_state": {"method": "r²SCAN+U", "program": "dft", "energy_above_hull_meV_per_atom": 86, "magnetic_order": "ferromagnetic"}, "notes_on_the_results": {"notes": ["They are fitted to E = −Σ J e·e over pairs of unit vectors, so a positive J favours parallel spins. There are 7 couplings, out to 7.7 Å, which take in those of longer bonds. The fit has no separate term for one bond within that reach, at 7.69 Å, so its coupling is either missing or taken in by others. The fit misses the energies by 0.02 meV per spin, where those energies span 6.1 meV per spin.", "All of one atom's couplings add up to: Cr +5.72 meV.", "In the model this order is stable against every small turn, so no spiral, canting or other order lies lower.", "The magnons are from linear spin-wave theory without anisotropy. Their stiffness is the geometric mean of three principal values that run from 5.8 to 48 meV Å².", "The remaining notes are on the crystal's structure and ground state.", "The crystal's relaxation began in space group R3 with 10 atoms in the primitive cell, and didn't keep that symmetry.", "In our tests on oxides of tetravalent or pentavalent Cr, so narrow a gap in r²SCAN with a U was typically a quarter of HSE06's. So it may be several times too narrow, though the only one that we could set against measurement was too wide."]}, "run_times": {"this_property": ["r²SCAN+U single point, 17 runs (spin-polarised): from 18 s (20 atoms, 72 k-points) to 55 s (40 atoms, 48 k-points) on 16 vCPUs (AMD EPYC), summing to 12 min.", "UppASD, classical Heisenberg Monte Carlo temperature scan with the model's ground state and spin waves (2 spins and 14 couplings per cell, supercells of some thousands of spins): 21 s on 16 vCPUs (AMD EPYC).", "Together these used 3.3 vCPU-hours."]}}